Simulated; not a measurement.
{"formula": "Sr2HfO4", "space_group": "I4/mmm", "property": "Raman spectrum", "method": {"name": "harmonic modes at Γ, from force constants, Born charges and Raman tensors by perturbation theory in r²SCAN, with Placzek's formula for a powder's areas at 532 nm and 300 K, off resonance", "program": "The DFT code, with our own scripts for the modes, their symmetries and their areas", "known_error": "In our tests on 40 insulators, half of 110 measured Raman lines were met within 1.4%, and nine in ten within 7%; the line of largest area was the one that is measured strongest in 8 of 10 crystals (whose spectra we took from memory), and no efficiency was set against a measured one."}, "notes": ["Strongest means of largest area. Widths aren't calculated, and a narrow line may stand taller.", "Only a few kinds of bond are examined in naming a mode's motion, so it may also stretch others.", "Wavevectors q are in the reciprocal axes of the conventional cell.", "The values leave out spin–orbit coupling.", "The remaining notes are on the crystal's structure and ground state.", "The gap in r²SCAN is typically 20 to 30% too narrow, by our tests."], "caution": "Some of these results are doubtful; see the notes after them.", "structure": {"cell": {"a": 4.09, "c": 12.745}, "sites": [["Sr", "4e", 0, 0, 0.3526], ["Hf", "2a", 0, 0, 0], ["O", "4c", 0, 0.5, 0], ["O", "4e", 0, 0, 0.1643]], "relaxed_in": "r²SCAN", "starting_structure": "a calculated one from the Materials Project"}, "values": {"lines_allowed_by_symmetry": 4, "strongest_line_cm-1": 77, "strongest_line_percent_of_area": 49, "strongest_line_efficiency_1e-9_per_cm_per_sr": 42, "total_efficiency_1e-9_per_cm_per_sr": 85, "lines": [{"frequency_cm-1": 77, "symmetry": "Eg", "area_percent_of_strongest": 100, "kinetic_energy_and_motion": "Sr 92%"}, {"frequency_cm-1": 205, "symmetry": "A1g", "area_percent_of_strongest": 2, "kinetic_energy_and_motion": "Sr 100%"}, {"frequency_cm-1": 233, "symmetry": "Eg", "area_percent_of_strongest": 35, "kinetic_energy_and_motion": "O 92%"}, {"frequency_cm-1": 602, "symmetry": "A1g", "area_percent_of_strongest": 65, "kinetic_energy_and_motion": "O 100%; stretches Hf–O"}], "optical_modes_by_where_symmetry_allows_them": {"Raman": "2A1g + 2Eg", "infrared": "3A2u + 4Eu", "neither Raman nor infrared": "B2u"}, "mean_electronic_permittivity": 3.8}, "ground_state": {"method": "r²SCAN", "program": "dft", "energy_above_hull_meV_per_atom": 25, "magnetic_order": "none"}, "notes_on_the_results": {"notes": ["The line at 602 cm⁻¹ is 65% as strong as the strongest, so the calculation's error could make them change places.", "For the three strongest lines, the sites with at least 15% of the kinetic energy are: Sr (92%) in the Eg line at 77 cm⁻¹; O2 (100%) in the A1g line at 602 cm⁻¹; O2 (92%) in the Eg line at 233 cm⁻¹. An element's sites are numbered in the structure's order.", "Its harmonic spectrum, by frozen waves, has a mode of 116i cm⁻¹ at q = (1/2, 1/2, 0), so the crystal may distort at 0 K, and all of this is for the undistorted structure.", "The remaining notes are on the crystal's structure and ground state.", "Another structure of this formula, one from the Materials Project in space group P4_2/ncm, lies 13 meV per atom below the crystal."]}, "run_times": {"this_property": ["r²SCAN DFPT Γ-point phonons, permittivity and Born charges with their ground state (7 atoms, 100 k-points, further k-points of its own for the field's response): 38 s on 4 vCPUs (AMD EPYC).", "r²SCAN DFPT Raman tensors and χ⁽²⁾ with their ground state (7 atoms, 4×4×4 k-mesh, 6×6×6 k-mesh for the density and further k-points of its own for the field's response): 20 s on 16 vCPUs (Intel Xeon).", "Together these used 7.9 vCPU-minutes."]}}